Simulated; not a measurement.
{"formula": "NpAs", "space_group": "Fm-3m", "property": "relaxed structure and formation energy", "method": {"name": "r²SCAN", "program": "dft", "known_error": "On compounds of Pa to Cm in our tests, with or without rVV10, it missed over 50 measured formation enthalpies by 0.07 to 0.08 eV per atom and 147 volumes by 2.2% on average."}, "notes": ["The values with spin–orbit coupling rest on a further run, with no atom moved and the spins started along c. All the others leave it out. With Pa to Cm we haven't tested the coupling's effect on the formation energy against measurement, and it can differ much between functionals and between programs.", "The hull is built from a list of measured and predicted phases of these elements, in the same method. Most of those were relaxed by a learned potential and then loosely by DFT, which in a few left the potential's cell as it was.", "In our tests the cohesive energies of Th to Cm missed by up to 1 eV per atom.", "The states at the Fermi level are averaged over about 0.1 eV.", "A partly filled 5f shell has several states in r²SCAN, and a calculation can end in one that is up to 0.1 eV per atom above the lowest, with another gap and another ranking of the magnetic orders. In our tests, r²SCAN's volumes for metals with moments on uranium, plutonium or americium ran from 6% too small to 15% too large.", "The moments on neptunium are the spins alone, without the orbital moment, which opposes the spin and is usually as large or larger. The real moments on neptunium, and their order, may be quite different, and in many such metals they vanish.", "Neptunium has no stable isotope, so this crystal is radioactive.", "r²SCAN can give a metal moments that are too large, or that the real one lacks, and can choose the wrong order."], "caution": "Some of these results are doubtful; see the notes after them.", "values": {"formation_energy_eV_per_atom": -1.473, "energy_above_hull_meV_per_atom": 0, "cohesive_energy_eV_per_atom": 5.09, "band_gap_eV": 0.0, "states_at_fermi_level_per_eV_per_atom": 0.13, "unenhanced_sommerfeld_coefficient_mJ_per_K2_per_mol_of_atoms": 0.31, "density_g_per_cm3": 9.81, "volume_Å3_per_atom": 26.39, "magnetic_order": "ferromagnetic", "kind_of_order_is_decided_in_this_method": false, "net_moment_μB_per_formula_unit": 3.95, "formation_energy_with_spin_orbit_eV_per_atom": -1.409, "band_gap_with_spin_orbit_eV": 0.0, "states_at_fermi_level_with_spin_orbit_per_eV_per_atom": 0.18, "dimensions_of_bonding": 3, "is_polar": false, "nearest_neighbours_Å": {"Np–As": 2.98}, "neighbours": {"Np": "6 As at 2.98 Å [NpAs₆ octahedron]", "As": "6 Np at 2.98 Å"}, "lowest_mixture_of_other_formulas": [{"formula": "Np4As3", "space_group": "I-43d", "share_of_atoms": 0.5, "formation_energy_eV_per_atom": -1.215, "structure_is_by_analogy": true}, {"formula": "Np3As4", "space_group": "I-43d", "share_of_atoms": 0.5, "formation_energy_eV_per_atom": -1.17, "structure_is_from": "the Materials Project"}], "energy_above_that_mixture_meV_per_atom": -281}, "measured": ["Measured at an unlisted temperature: a = 5.822 Å (Langridge et al., Europhysics Letters 25, 137, 1994; COD 1540223). The relaxed volume is 7.0% larger.", "The measured magnetic order is antiferromagnetic, in a type-I pattern, by neutron diffraction, on a polycrystal, at low temperature (Aldred et al., Physical Review B, 1974).", "The measured Néel temperature is 175 K, on a polycrystal (Aldred et al., Physical Review B, 1974).", "A real order can be non-collinear, or repeat over a longer distance than any of the few arrangements that are calculated.", "Measured: volume 24.67 Å³/atom (diffraction)."], "structure": {"cell": {"a": 5.955}, "sites": [["Np", "4a", 0, 0, 0], ["As", "4b", 0.5, 0.5, 0.5]], "relaxed_in": "r²SCAN", "before_relaxation": {"source": "a measured one from the Crystallography Open Database", "space_group": "Fm-3m", "cell": {"a": 5.822}, "sites": [["Np", "4a", 0, 0, 0], ["As", "4b", 0.5, 0.5, 0.5]]}}, "notes_on_the_results": {"notes": ["A learned potential took the first steps in at least one of the crystal's relaxations, and DFT finished the one that gave this structure. The crystal may be unstable against a distortion of lower symmetry.", "The magnetic order is undecided.", "Its volume ends 7% larger than in the measured structure from which it began, which is beyond the usual error.", "Through its 6 As, Np shares edges with 12 Np, and corners with 6 Np (Np–As–Np 180°).", "The formation energy is relative to α-Np and black As (not its usual form).", "Learned potentials relaxed some other structures of this formula and put them higher, and DFT didn't calculate them. The nearest is in space group Pm-3m, and is estimated to lie about 365 meV per atom higher.", "The relaxed crystal is itself among the listed phases, one from the Materials Project, and the Materials Project or the COD lists a sample in its space group.", "A distortion to a lower symmetry strains the crystal by up to 1.4%, which is averaged out in the structure that is given.", "Its electrons could fill whole bands, but these overlap the next by at least 0.73 eV. DFT can miss strong correlation in the 5f bands of neptunium, so the real states at the Fermi level may be quite different.", "The search for the ground state also went on from the structure and moments of another calculation of this crystal, which had ended lower than its usual starts, and whose times aren't counted here. That calculation began from its own structure, in space group R-3m, which may have been a measured one."]}, "run_times": {"relaxation_and_ground_state": ["r²SCAN single point, 11 runs (spin-polarised): from 3 s (2 atoms, 6×6×6 k-mesh) to 8.7 min (8 atoms, 420 k-points) on 4 vCPUs, summing to 16 min.", "r²SCAN relaxation, 7 runs (spin-polarised): from 31 s (2 atoms, 12×12×12 k-mesh, 5 steps) to 22 min (8 atoms, 200 k-points, 9 steps) on 4 vCPUs, summing to 40 min.", "r²SCAN relaxation, 3 runs (spin-polarised): from 34 s (8 atoms, 200 k-points, 5 steps) to 76 s (8 atoms, 432 k-points, 4 steps) on 16 vCPUs (AMD EPYC), summing to 2.5 min.", "r²SCAN single point with band energies (2 atoms, 16×16×16 k-mesh, bands at 417 k-points, spin-polarised): 1.8 min on 4 vCPUs (Intel Xeon).", "r²SCAN single point with density of states (2 atoms, 14×14×14 k-mesh, spin-polarised): 3.3 min on 4 vCPUs (Intel Xeon).", "r²SCAN+SOC single point with density of states (2 atoms, 14×14×14 k-mesh): 8.9 min on 16 vCPUs (Intel Xeon).", "Together these used 7.1 vCPU-hours."]}}